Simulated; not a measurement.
{"formula": "YCu6O8", "space_group": "Fm-3m", "property": "dilute substitutional solute", "of": {"solute": "Rh"}, "method": {"name": "r²SCAN supercell, relaxed in a fixed cell and corrected for its strain", "program": "dft", "known_error": "In pure non-magnetic metals, plain r²SCAN missed 22 measured heats of solution by 0.13 eV on average and up to 0.5, 32 changes of volume by 0.6 Å³ and up to 3.8, with transition metals' the worst, and 18 bindings with a vacancy by 0.07 eV and up to 0.2, and all three heats at saturation were 0.3 to 0.7 eV too high; no compound was checked; no magnet was checked in this functional."}, "notes": ["One atom of Rh took the place of one of Y or Cu or O in a ferrimagnetic supercell of 90 atoms that repeats every 11.3 Å, and the atoms were relaxed in the fixed cell. Each of five unlike sites was calculated.", "The remaining notes are on the crystal's structure and ground state.", "Without a U, r²SCAN can turn an insulating oxide or halide with moments into a metal.", "r²SCAN can give a metal moments that are too large, or that the real one lacks, and can choose the wrong order."], "caution": "Some of these results are doubtful; see the notes after them.", "values": {"replaces": "Y", "heat_of_solution_from_its_element_eV": -0.36, "chemical_potential_of_the_replaced_atom_for_that_heat_from_its_element_eV": -8.09, "heat_of_solution_at_saturation_eV": 0.46, "change_of_volume_Å3_per_solute_atom": -10.5, "solute_moment_μB": -0.3}, "structure": {"cell": {"a": 9.224}, "sites": [["Y", "4a", 0, 0, 0], ["Cu", "24d", 0, 0.25, 0.25], ["O", "32f", 0.1444, 0.1444, 0.1444]], "relaxed_in": "r²SCAN", "starting_structure": "a calculated one, made by putting other elements into a structure from the Materials Project or the Crystallography Open Database and relaxing it with the learned potential PET-OMat"}, "ground_state": {"method": "r²SCAN", "program": "dft", "energy_above_hull_meV_per_atom": 57, "magnetic_order": "ferrimagnetic"}, "notes_on_the_results": {"notes": ["Its heat of solution on Y is −0.36 eV, counted from fcc Rh (space group Fm-3m), so dissolving it gives off heat. By these energies the host lies above a mixture of other phases, and so can't grow in equilibrium. The conditions that those would set stand in for its growth, and of them the one that favours the solute most is taken, with a chemical potential, counted from the element at 0 K, of −8.09 eV for Y, in equilibrium with O₂ gas at 1000 K and 1 bar, solid CuO from the Materials Project and solid YCu₂O₄ from the Materials Project. The heat would be −0.35 eV on Cu, −0.22 eV on Cu, 3.45 eV on O and 3.46 eV on O, in the growth that favours each. So those differences needn't be site preferences. The Rh prefers the site of Y to that of Cu by 0.01 eV where the host is grown poorest in Y or Cu, and the site of Cu to that of Y by 0.11 eV where it is poorest in O. At saturation the heat on Y is 0.46 eV, with chemical potentials, counted from the elements at 0 K, of −0.83 eV for Rh and −8.09 eV for Y, in equilibrium with O₂ gas at 1000 K and 1 bar, solid CuO from the Materials Project, solid YCu₂O₄ from the Materials Project and solid YRhO₃ from the Materials Project. The higher the heat at saturation, the less dissolves. The host lies 57 meV per atom above its competing phases of other formulas, and is taken as level with them for the chemical potentials, which is a convention: setting them by the host and some of those phases could move a heat by many times that much.", "With the Rh on Y, relaxing moves the nearest atoms: 8 O by 0.06 to 0.19 Å inwards. The Rh stays on the site, and as nearest neighbours has 8 O at 2.12 to 2.23 Å. By the cell's stress and the host's bulk modulus, each atom of Rh would shrink the crystal by 10.5 Å³, or 80% of a mean atom's volume. For the fixed cell's strain, 0.03 eV has been taken off its energy there. For a large misfit, larger cells changed the heats by up to 0.2 eV in our three tests, and may change them by more. The Rh has a moment of 0.32 μB, against the host's. It changes the crystal's net moment by −1.62 μB.", "On Cu the Rh would change the volume by +3.8 Å³, has a moment of 0.76 μB against the host's, and has 4 O at 1.93 to 1.97 Å. On Cu it would change the volume by +3.3 Å³, has a moment of 0.71 μB along the host's, and has 4 O at 1.96 Å. On O it would change the volume by +20.3 Å³, ends 0.81 Å off the site, has a moment of 1.32 μB against the host's, and has 3 O at 2.11 to 2.14 Å and 3 Cu at 2.35 Å. On O it would change the volume by +20.7 Å³, ends 0.82 Å off the site, has a moment of 1.38 μB along the host's, and has 3 O at 2.11 to 2.14 Å and 3 Cu at 2.35 Å.", "No site between the atoms was calculated. Each cell was relaxed again after the Rh had been pushed 0.3 Å off its place, so that no symmetry could hold it. That gained no more than 0.02 eV. A lower form may still have been missed. Zero-point motion and the entropy of vibrations are left out.", "Only the neutral solute was calculated. The host's bands only touch or overlap slightly, so the real crystal may have a gap, and a charged solute may then cost less.", "The remaining notes are on the crystal's structure and ground state.", "In its magnetic order, a distortion strains the crystal by up to 0.5% and shifts atoms by up to 0.02 Å, which is averaged out in the structure that is given."]}, "run_times": {"this_property": ["Choice of a supercell: 2 s on 16 vCPUs (AMD EPYC).", "r²SCAN single point, 18 runs (spin-polarised): from 41 s (15 atoms, 750 k-points) to 26 min (90 atoms, 5×5×5 k-mesh) on 16 vCPUs, summing to 2.0 h.", "r²SCAN relaxation in a fixed cell, 17 runs (90 atoms, 18 k-points, spin-polarised): from 2.2 min (4 steps) to 12 min (13 steps) on 16 vCPUs (Intel Xeon), summing to 98 min.", "Together these used 59 vCPU-hours.", "Its runs, timed or not, include those on the perfect crystal, but not any shared ones behind its elements' energies and its competing phases."]}}